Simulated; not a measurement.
{"formula": "CdAlSbPo", "space_group": "R3m", "property": "refractive index and optical absorption", "method": {"name": "r²SCAN+rVV10 by independent particles, moved to HSE06's gap, without excitons, local fields, phonons or spin–orbit coupling", "program": "dft", "known_error": "In our test on PbTe, whose gap spin–orbit coupling nearly closes, this method falsely made it a solar cell of 28% efficiency."}, "notes": ["If p, d or f levels of Sb and Po form a band edge, spin–orbit coupling mixes them, which can shrink the spread between polarisations.", "The onsets share the error of HSE06's gap. We have no test against measurement on compounds of Po or At, and in our tests on 56 of Tl, Pb or Bi, HSE06 without spin–orbit coupling missed the measured gap by 0.5 eV on average, and was usually too wide.", "The remaining notes are on the crystal's structure and ground state.", "Nearly all the compounds of Po from which the hull is built are copies of like elements' compounds, so a missing competing phase is likelier than usual.", "Without spin–orbit coupling, the gap in r²SCAN+rVV10 of a compound of Pb, Bi or Po can be far wider than the real one, as it is in PbTe and Bi₂Te₃.", "With spin–orbit coupling a gap in r²SCAN+rVV10 is usually too narrow, so it needn't be nearer the real one than the gap without."], "caution": "Some of these results are doubtful; see the notes after them.", "structure": {"cell": {"a": 4.49, "c": 22.643}, "sites": [["Cd", "3a", 0, 0, 0], ["Al", "3a", 0, 0, 0.4902], ["Sb", "3a", 0, 0, 0.1224], ["Po", "3a", 0, 0, 0.6113]], "relaxed_in": "r²SCAN+rVV10", "starting_structure": "a guess, made by putting other elements into another crystal's structure, with its cell estimated from like compounds, by learned potentials and a fit to DFT's volumes"}, "values": {"refractive_index_at_long_wavelengths": 3.22, "electronic_permittivity": 10.4, "refractive_index_at_589_nm": 3.86, "refractive_index_at_589_nm_by_polarisation": {"across c": 3.79, "along c": 3.99}, "birefringence_at_long_wavelengths": 0.106, "birefringence_at_589_nm": 0.197, "abbe_number": null, "onset_of_direct_absorption_at_1_per_μm_eV": 1.02, "onset_above_band_gap_eV": 0.14, "onset_of_direct_absorption_at_10_per_μm_eV": 2.26, "direct_absorption_at_589_nm_per_μm": 7.4, "efficiency_of_an_ideal_solar_cell_0.5_μm_thick_by_direct_absorption_percent": 25.7}, "ground_state": {"method": "r²SCAN+rVV10", "program": "dft", "energy_above_hull_meV_per_atom": 43, "magnetic_order": "none"}, "notes_on_the_results": {"notes": ["Spin–orbit coupling takes much of HSE06's gap, so this spectrum, which lacks it, may be far from the real one.", "Every transition is moved up by 0.25 eV, which makes the least direct gap 0.89 eV, as in HSE06. That is also its band gap.", "The transition across r²SCAN+rVV10's least direct gap, at Γ, is allowed: its Kane energy 2|p|²/m is 8.70 eV, as a mean over polarisations (13 across c and 0.00 along c). That is summed over the 2 transitions within about 0.03 eV of the lowest.", "Some polarisation reaches 1 per μm at 0.95 eV, and at 1.21 eV all of them do, a spread of 0.27 eV. By axis, it is first reached at 0.95 eV across c and 1.21 eV along c.", "Up to 8 eV, the mean ε₂, smoothed by 0.1 eV, has a peak of 19 at 4.0 eV.", "Light of 589 nm lies above the direct gap, so the index there is the real part of a complex one, which we haven't tested and which can change fast with the wavelength. The mean index rises by 0.3535 from 656 to 486 nm, for an Abbe number of 8.1, which doesn't count, since the crystal absorbs at or near those wavelengths.", "Sunlight (AM1.5G) offers 52.1 mA/cm² above the band gap of 0.89 eV, of which a film 500 nm thick on a mirror, with no reflection at its front, absorbs 46.8. With only the radiative loss of a perfect absorber with that gap, a film's efficiency would be 25.7%.", "Spin–orbit coupling, which is left out, narrows the least direct gap by 0.75 eV, and may move the onsets by as much. The absorption at 589 nm could then be much stronger. A solar cell's efficiency could be far from this one.", "Spin–orbit coupling may invert these bands, which would make this spectrum's edge false."]}, "run_times": {"this_property": ["HSE06 single point with band energies (4 atoms, 108 k-points, bands at 1 k-point): 11 s on 16 vCPUs (Intel Xeon).", "r²SCAN+rVV10 single point with independent-particle optics, 2 runs (4 atoms, 256 k-points): 30 s (1 k-point for the optics, 8 empty bands) and 11 min (24 empty bands, k·p interpolation between the k-points) on 4 vCPUs (Intel Xeon).", "Together these used 50 vCPU-minutes."]}}